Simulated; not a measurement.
{"formula": "Ba4As2Te", "space_group": "I4_1/amd", "property": "surface energy and band edges", "of": {"face": "(1 1 0)", "terminations": ["Te, with 2 Ba at 1.36 Å beneath it as cut", "2 Ba, with 2 As at 0.50 Å beneath it as cut"]}, "method": {"name": "r²SCAN+rVV10 on a slab", "program": "dft"}, "notes": ["The slab's two sides differ, so its energy and stress are their means, and any pair of numbers is in the order of the terminations.", "The slab is bare and stoichiometric. A learned potential (PET-OMat) chose its cut.", "The values leave out spin–orbit coupling.", "The remaining notes are on the crystal's structure and ground state.", "Without spin–orbit coupling, a narrow gap in r²SCAN+rVV10 of a compound of Sb, Te, Hg or Tl can be too wide as well as too narrow."], "caution": "Some of these results are doubtful; see the notes after them.", "structure": {"origin_choice": 2, "cell": {"a": 10.544, "c": 10.757}, "sites": [["Ba", "16h", 0, 0.067, 0.7124], ["As", "8c", 0, 0, 0], ["Te", "4b", 0, 0.25, 0.375]], "relaxed_in": "r²SCAN+rVV10", "starting_structure": "a calculated one from the Alexandria database", "slab": {"atoms": 42, "thickness_A": 22.4, "surface_cell": {"a": 9.19, "b": 9.19, "gamma": 108.4}}}, "values": {"mean_surface_energy_J_per_m2": null, "ionisation_energy_eV": null, "electron_affinity_eV": null}, "ground_state": {"method": "r²SCAN+rVV10", "program": "dft", "energy_above_hull_meV_per_atom": 77, "magnetic_order": "none"}, "notes_on_the_results": {"notes": ["As cut, the slab has an electric field inside, from a polar cut or from charge that passes between its sides, and it wasn't relaxed. Another termination of this face needn't have one. Such a field tilts a slab's levels, and makes its energy depend on its thickness. So its figures are unreliable, and none is given as a value.", "The cut breaks 5.0 Ba–As (3.29 Å) and 2.5 Ba–Te (3.47 Å) bonds per nm², besides 2.5 Ba–Te (4.11 Å) contacts, for the two new faces together."], "on_the_method": {"known_error": "None applies, since it gives no value."}}, "run_times": {"this_property": ["The learned potential PET-OMat, first guess at the structure, which DFT may not use (14 atoms): 8 s on 4 vCPUs (AMD EPYC).", "The learned potential PET-OMat, screening and relaxations of candidate slabs, 3 runs (at most 128 atoms): from 64 s (1 face) to 8.1 min (12 faces) on 16 vCPUs, summing to 11 min.", "r²SCAN+rVV10 single point, 22 runs: from 22 s (28 atoms, 42 k-points) to 3.9 min (84 atoms, 18 k-points, cell with vacuum) on 16 vCPUs, summing to 34 min.", "r²SCAN+rVV10 single point, 3 runs (14 atoms): from 22 s (63 k-points) to 25 s (80 k-points) on 4 vCPUs (AMD EPYC), summing to 71 s.", "r²SCAN+rVV10 relaxation in a fixed cell, 8 runs (cell with vacuum): from 1.7 min (56 atoms, 8 k-points, 4 steps) to 14 min (84 atoms, 12 k-points, 17 steps) on 16 vCPUs, summing to 46 min.", "r²SCAN+rVV10 single point with band energies, 3 runs (84 atoms, cell with vacuum): from 5.3 min (18 k-points, bands at 9 k-points) to 13 min (8 k-points, bands at 14 k-points) on 16 vCPUs, summing to 24 min.", "r²SCAN+rVV10 single point with band energies, 2 runs (14 atoms, bands at 1 k-point): 11 s (3×3×3 k-mesh) and 14 s (32 k-points) on 4 vCPUs (AMD EPYC).", "HSE06 single point, 2 runs: 21 s (14 atoms, 3×3×3 k-mesh) and 3.1 min (56 atoms, 2 k-points, cell with vacuum) on 16 vCPUs (AMD EPYC).", "Together these used 32 vCPU-hours.", "These runs were for 6 cuts of its faces together."]}}